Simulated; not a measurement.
{"formula": "Sr2Sb2O2Se3", "space_group": "C2/m", "property": "point defect", "of": {"defect": "Te on Sb's site"}, "method": {"name": "HSE06 supercell at one k-point, with the atoms held where r²SCAN left them after a search in PBEsol, and corrected for its size", "program": "VASP 6.6.1, with our DFT code for the band gap and the permittivities, our DFT code for the step to the valence-band top, and pydefect 0.10.1 for the correction", "known_error": "Twenty donors' levels were 0.13 eV from measured ones on average, but the eight deeper than 0.1 eV were 0.3 off and the worst 1.2. Any check of this hybrid's levels against measurement, here or in the notes, used r²SCAN's step from the supercell's highest filled level to the valence-band top. None was repeated with the hybrid's own step, which is used here. That step is calculated in our DFT code, and is taken to be the same in VASP."}, "notes": ["Charges from +1 to −1 were calculated, in a supercell of 54 atoms whose images lie 10.1 Å apart. There, at one mean-value k-point, away from Γ, VASP relaxed ten defect structures with PBEsol, and then, with r²SCAN, the best at each charge that the defect held. A relaxation stops, often at its first step in the second functional, once it is predicted to gain under 4 meV more in the first or 8 meV in the second, and that gain is counted. One that runs out of steps may have up to 50 meV left. The size correction (after Kumagai and Oba) uses a static permittivity taken as 9 to over 200 by axis. In our DFT code's perturbation theory with r²SCAN a polar vibration is imaginary, at 20i cm⁻¹, so the crystal has no static permittivity of its own, and that vibration is taken as real and very soft.", "Only the nearest neighbours are listed, so longer bonds may be left out.", "The remaining notes are on the crystal's structure and ground state.", "A measured crystal that otherwise matches it is reported with a distortion to a lower symmetry, which the calculated one lacks."], "caution": "Some of these results are doubtful; see the notes after them.", "values": {"host_band_gap_eV": 1.16, "stable_charges": [1, -1], "transition_levels": [{"charges": "+1/-1", "above_valence_band_eV": 0.4, "below_conduction_band_eV": 0.76}]}, "structure": {"cell": {"a": 13.394, "b": 4.036, "c": 9.561, "beta": 123.43}, "sites": [["Sr", "4i", 0.1021, 0, 0.3938], ["Sb", "4i", 0.3082, 0, 0.8553], ["O", "4i", 0.3137, 0, 0.6547], ["Se", "2a", 0, 0, 0], ["Se", "4i", 0.3686, 0, 0.2966]], "relaxed_in": "r²SCAN", "starting_structure": "a calculated one from the Alexandria database"}, "ground_state": {"method": "r²SCAN", "program": "our DFT code", "energy_above_hull_meV_per_atom": 0, "magnetic_order": "none"}, "notes_on_the_results": {"notes": ["By its imaginary polar vibration the perfect crystal would distort at 0 K, and these numbers are for the undistorted form.", "VASP then ran HSE06 on three of the defect's structures and on the perfect cell, with the atoms held. Those are the states that were stable in r²SCAN or might become so, and the hybrid hasn't tested any other charge. The valence-band top is the perfect cell's highest level, moved by HSE06's own step from its k-point to the true top, and the gap of 1.2 eV is HSE06's by our DFT code. These values leave out spin–orbit coupling, which narrows the ground state's gap by 0.06 eV. The step from the perfect cell's highest filled level to the valence-band top is 0.39 eV, by two HSE06 runs in our DFT code on r²SCAN's structures: the perfect supercell at its one k-point, and the crystal's own cell on a k-mesh. Having only one k-point shifts that level, usually downwards through the exact exchange, and counting the step from it cancels that error.", "As the Fermi level rises through the gap, the defect's charge goes from +1 to −1. (+1/−1) lies 0.40 eV above the valence-band top and 0.76 eV below the conduction-band bottom. It takes more than one electron at once (negative U), and there the charge 0 lies 0.12 eV higher.", "Counting from the valence-band top, the study from r²SCAN's energies, in the same gap, has (+1/−1) at 0.46 eV. That study's figures are by VASP.", "At a charge of +1, it has 1 O at 1.92 Å and 2 Se at 2.74 Å, where Sb had 1 O at 1.96 Å and 2 Se at 2.83 Å. At a charge of −1, it has 1 O at 1.99 Å and 2 Se at 2.79 Å, where Sb had 1 O at 1.96 Å and 3 Se at 2.83 to 2.94 Å (of which 1 Se is now 3.41 Å away).", "Not every starting structure settled in the search for a distortion that traps a hole at a charge of −1, so a lower state at a charge of 0 may have been missed.", "The remaining notes are on the crystal's structure and ground state.", "Without spin–orbit coupling, a narrow gap in r²SCAN of a compound of Sb, Te, Hg or Tl can be too wide as well as too narrow."]}, "run_times": {"this_property": ["Our DFT code, r²SCAN single point (9 atoms, 48 k-points): 8 s on 4 vCPUs (Intel Xeon).", "Our DFT code, HSE06 single point with band energies (9 atoms, 81 k-points, bands at 6 k-points): 87 s on 16 vCPUs (AMD EPYC).", "Our DFT code, r²SCAN single point with band energies (9 atoms, 108 k-points, bands at 4 k-points): 9 s on 4 vCPUs (AMD EPYC).", "Our DFT code, r²SCAN DFPT Γ-point phonons, permittivity and Born charges with their ground state (9 atoms, 108 k-points, 375-point k-mesh for the density and further k-points of its own for the field's response): 7.3 min on 16 vCPUs (Intel Xeon).", "Our DFT code, r²SCAN DFPT Γ-point phonons with their ground state (9 atoms, 432 k-points): 4.2 min on 16 vCPUs (Intel Xeon).", "pydefect, finite-size charge corrections, 11 runs: 2 to 5 s each on 4 vCPUs, summing to 38 s.", "Our DFT code, HSE06 single point of the perfect supercell for the step to the valence-band top (54 atoms, 1 k-point): 54 s on 16 vCPUs (Intel Xeon).", "Our DFT code, HSE06 single point with band edges for the step to the valence-band top (9 atoms, 112 k-points): 68 s on 16 vCPUs (Intel Xeon).", "Its runs, timed or not, include those on the perfect crystal, and the semilocal search for the defect's structures."]}}